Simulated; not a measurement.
{"formula": "LaPdIn", "space_group": "P-62m", "property": "phonon-limited electrical resistivity", "method": {"name": "An attempt at harmonic phonons and their coupling to the electrons by linear response in r²SCAN, without spin–orbit coupling, and then at the Boltzmann equation, whose result our own script scales to the converged plasma energy", "program": "dft"}, "notes": ["The DFT code relaxed the crystal again in r²SCAN, where its volume is the same. Linear response gave its harmonic phonons and their coupling to the electrons, on a mesh that stands for a supercell 12 Å wide. The electrons' smearing of 0.4 eV, with which the phonons were calculated, can hide a weak charge-density wave. For the sums over the Fermi surface, the phonons and their coupling were interpolated onto a much denser mesh."], "caution": "Some of these results are doubtful; see the notes after them.", "values": {"resistivity_300K_microohm_cm": null}, "structure": {"cell": {"a": 7.789, "c": 4.147}, "sites": [["La", "3f", 0.4146, 0, 0], ["Pd", "1a", 0, 0, 0], ["Pd", "2d", "1/3", "2/3", 0.5], ["In", "3g", 0.7552, 0, 0.5]], "relaxed_in": "r²SCAN", "starting_structure": "a calculated one from the Open Quantum Materials Database"}, "ground_state": {"method": "r²SCAN", "program": "dft", "energy_above_hull_meV_per_atom": 0, "magnetic_order": "none"}, "notes_on_the_results": {"notes": ["No value is given. Its Fermi surface has features that are too fine for the mesh. There were 2 runs, in which the phonons' mesh, the k-points and the Fermi surface's mesh stood for supercells of the following widths. At 12, 37 and 100 Å, the Fermi surface wasn't well resolved, and λ was 1.18. At 12, 37 and 149 Å, the Fermi surface wasn't well resolved, and λ was 1.17. No larger mesh was tried, by our limits on a calculation's memory and time.", "The run's numbers follow all the same. They may be far off.", "By the Boltzmann equation, phonons give a perfect crystal 84.0 μΩ cm at 300 K, as the inverse of its mean conductivity. It is 114 in the plane of a and b, and 55.0 along c.", "Carriers, in r²SCAN: a plasma energy of 3.31 eV, 1.22 states per eV per atom at the Fermi level, and a root mean square speed of 0.29 × 10⁶ m/s. The plasma energy is a root mean square over directions. It is 2.81 in the plane of a and b, and 4.14 along c. The density of states is averaged over much less than 0.1 eV, and a mean over that range differs from it.", "Scattering: λ = 1.17, and λ_tr = 1.06 with each collision counted by how much it turns the current. Half of λ_tr comes from phonons under 10.3 meV. The lifetime, by Drude's formula, is 5.32 fs.", "In μΩ cm, the resistivity is 1207 λ_tr over the square of the plasma energy in eV, times 0.98 for how fully 300 K excites the phonons, and times 0.73 for the rest: the current favours the states that scatter least, and the bands change within kT of the Fermi level. With only the temperature and the phonons' excitation changed, as in Ziman's formula, it rises by 0.343% per K at 300 K, and falls to 17.6 μΩ cm at 77 K, where that formula errs high. Half of the resistivity at 77 K comes from phonons under 9.7 meV.", "The mean free path, weighted by the current, is 2.79 nm. That is so short that a real crystal's resistivity would begin to saturate, below this value. A square wire 8 nm wide along c, the best of three directions at right angles, would have 63.3 μΩ cm, if its walls scatter every electron diffusely. Wires in other directions may differ: in our two tests on cubic metals, they gave up to 7% more in NiAl, and about twice as much in ReO₃.", "By Drude's formula, the resistivity is scaled from the plasma energy on the Fermi surface's mesh to the converged one. The mean free path isn't scaled, and its change with the mesh isn't given. With an eighth of the points on the mesh for the Fermi surface, the resistivity comes out within 1%, and the wire's differs by under 1%. The density of states on the mesh for the Fermi surface is 12% above the converged one, so λ is probably about as much too high. The figure that is given for the states at the Fermi level is the converged one, and not the mesh's. These numbers are from the run at 12, 37 and 149 Å. At q = (0, 0, 0.5) and q = (0.5, 0, 0.5) in the reciprocal axes of the cell that is given, where a distortion would double the primitive cell, the phonons are merely interpolated, so an instability there could be missed.", "The Fermi level lies on a narrow peak, where the density of states is 76% above its mean over about 0.2 eV either way. The smeared phonons don't feel that peak, and scattering would wash it out, so λ may be too high. Spin fluctuations are left out, and if they are strong here they would add to the resistivity."], "on_the_method": {"known_error": "In our tests it gave 0.35 to 1.6 times the measured resistivities of 37 compounds, and typically 0.85 times. Those runs had passed the checks that this one failed."}}, "run_times": {"this_property": ["r²SCAN single point, 2 runs (9 atoms): 10 s (54 k-points) and 27 s (588 k-points) on 4 vCPUs (AMD EPYC).", "r²SCAN relaxation (9 atoms, 225 k-points, 5 steps): 35 s on 4 vCPUs (AMD EPYC).", "r²SCAN relaxation (9 atoms, 588 k-points, 5 steps): 18 s on 16 vCPUs (AMD EPYC).", "r²SCAN DFPT electron–phonon coupling with its ground state, Boltzmann resistivity and Eliashberg equations, 2 runs (9 atoms, 324 k-points, 12-point q-mesh): 7.7 min (6,144-point fine k- and q-mesh) and 9.6 min (20,736-point fine k- and q-mesh) on 60 vCPUs (AMD EPYC).", "Together these used 17 vCPU-hours."]}}